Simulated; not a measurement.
{"formula": "Tl2ZnGeTe4", "space_group": "I-42m", "property": "effective masses", "method": {"name": "r²SCAN+rVV10 without spin–orbit coupling or phonons, as the bare bands' conductivity masses, averaged over each edge's carriers at 300 K", "program": "The DFT code and BoltzTraP2 26.3.1", "known_error": "In our tests against HSE06 with spin–orbit coupling, r²SCAN's mean masses were 8% off for the electrons of 12 semiconductors and 13% off for the holes of nine, which were mostly too light."}, "notes": ["A carrier's mass is the harmonic mean over directions.", "The distance to the next band is the least at one k-point, among the states within 0.1 eV of the edge.", "Spin–orbit coupling on its heavy atoms can change the masses markedly.", "Coordinates of k are in the reciprocal axes of the conventional cell.", "The remaining notes are on the crystal's structure and ground state.", "The ground state's two gaps alone don't show whether spin–orbit coupling has inverted the bands."], "caution": "Some of these results are doubtful; see the notes after them.", "structure": {"cell": {"a": 8.446, "c": 6.826}, "sites": [["Tl", "4c", 0, 0.5, 0], ["Zn", "2a", 0, 0, 0], ["Ge", "2b", 0, 0, 0.5], ["Te", "8i", 0.1693, 0.1693, 0.2574]], "relaxed_in": "r²SCAN+rVV10", "starting_structure": "a calculated one, made by putting other elements into a structure from the Materials Project or the Crystallography Open Database and relaxing it with the learned potential PET-OMat"}, "values": {"electron_mass_mₑ": 0.23, "electron_masses_by_direction_mₑ": {"in the ab plane": 0.23, "along c": 0.22}, "electron_density_of_states_mass_mₑ": 0.6, "effective_density_of_conduction_states_at_300_K_per_cm3": 1.2e+19, "conduction_bottom_at": "near k = (0.5, 0.5, 0.26)", "distance_to_the_next_conduction_band_eV": 0.85, "hole_mass_mₑ": 0.48, "hole_masses_by_direction_mₑ": {"in the ab plane": 0.33, "along c": 3.6}, "hole_density_of_states_mass_mₑ": 0.8, "effective_density_of_valence_states_at_300_K_per_cm3": 1.8e+19, "valence_top_at": "zone-boundary point k = (1, 0, 0)", "distance_to_the_next_valence_band_eV": 0.5}, "ground_state": {"method": "r²SCAN+rVV10", "program": "dft", "energy_above_hull_meV_per_atom": 0, "magnetic_order": "none"}, "notes_on_the_results": {"notes": ["HSE06 puts the conduction bottom near k = (0, 0, 0.82), so the electrons' masses may differ from these.", "Spin–orbit coupling may invert these bands, which would make these masses false.", "The remaining notes are on the crystal's structure and ground state.", "In r²SCAN+rVV10, a gap as narrow as this crystal's is often half the real one, or less."]}, "run_times": {"this_property": ["r²SCAN+rVV10 single point with band energies (8 atoms, 96 k-points, bands at 30 k-points): 7 s on 4 vCPUs (AMD EPYC).", "r²SCAN+rVV10 single point with band energies, 5 runs (8 atoms, 96 k-points): from 12 s (bands at 210 k-points) to 25 s (bands at 206 k-points) on 16 vCPUs (Intel Xeon), summing to 97 s.", "BoltzTraP2, band interpolation and Boltzmann transport (8 atoms, 2 bands, 538 irreducible k-points): 12 s on 4 vCPUs (AMD EPYC).", "Together these used 27 vCPU-minutes."]}}